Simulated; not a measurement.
{"what": "Decomposition of Rh(C2H4)2(acac) in the gas", "formula": "RhC9H15O2", "abbreviations": {"acac": "acetylacetonate, C5H7O2"}, "about": "The first step by which one uncharged molecule falls into two, in the gas, which competes with atomic layer deposition. Routes of several steps, chains of radicals, reactions between molecules and those on surfaces weren't searched, and any of them can be far faster. The molecule is a precursor, a co-reactant or a possible by-product of a cycle that deposits a conductor, and may never have been made. Formulas show which atoms are joined, and no multiple bonds.", "method": {"program": "Our DFT code, in Gaussian basis sets, with all electrons and scalar relativity (X2C), but for the values that are marked as in plane waves.", "search": "The learned potential OrbMol-v2 searched each species' shapes, conformers and spins. It also ranked the breaking of every bond outside a ring, and the usual eliminations, in which an atom or group moves through a ring of up to six to another that then leaves. It sought the saddles of up to six with low products. DFT followed the loss of each ligand from a metal, and what the potential found likeliest of the rest. Retro-ene steps, those that break two bonds of a ring, and most within one alkyl group weren't searched.", "structures": "The lowest few forms of each low spin, and the saddles, were relaxed in PBE0-D3(BJ), which also gave the harmonic vibrations. That used x2c-TZVPPall on C and H, and the energies' basis on other atoms.", "energies": "Single points on those structures, each with a search for lower electronic states, in x2c-TZVPPall (quadruple zeta from K on) with added diffuse functions, and with no counterpoise correction. Open shells are unrestricted, and so is a singlet where that lowers it. Each species has the spin that is lowest in ωB97M-V, which is the main method, and a saddle has the molecule's. ωB97M(2) is a double hybrid, which can fail badly for a partly filled d shell.", "CCSD(T)": "On restricted Hartree–Fock orbitals, in x2c-TZVPPall, plus MP2's change on going to x2c-QZVPPall with added diffuse functions. Hf to Hg instead have cc-pwCVTZ-PP and cc-pwCVQZ-PP, with core potentials. The valence is correlated, with any shells just under it. It isn't extrapolated to a complete basis.", "ωB97M-V in PySCF": "A repeat in a second code, PySCF, on the same structures, in def2-TZVPPD, which has core potentials beyond Kr and otherwise no relativity.", "plane_waves": "Four functionals that are used on metals' surfaces are shown for comparison, and enter no rate. They are PAW single points on the same structures and spins, with 10 Å or more between periodic images, and cutoffs centred on 510 or 570 eV. RPBE has no dispersion, and optB88-vdW is close kin to rev-vdW-DF2, so their agreement shows little.", "thermal_terms": "An ideal gas of rigid rotors with unscaled harmonic vibrations, in one conformer. The entropy of modes under about 100 cm⁻¹ is damped by Grimme's formula. All the methods share these terms, and the spin–orbit shift.", "charges_and_bond_orders": "Intrinsic charges come from our DFT code's own form of intrinsic atomic orbitals, and bond orders are Wiberg–Mayer indices in similar orbitals.", "rates": "A channel with a saddle has transition-state theory's rate, with no tunnelling. One without is a rough ceiling, as no path was calculated: the equilibrium constant, times the rate at which its products would rejoin at every collision of hard spheres 5 Å across. That ceiling and kT/h cap every channel. A barrier to rejoining, a change of spin or the need to line up can make the real rate lower by powers of ten. Each is then slowed to 100 Pa of N2 by Lindemann and Hinshelwood's formula, with strong collisions and harmonic states. They're forward rates alone, and an error of 10 kJ/mol changes one 8-fold at 300 °C. The shared entropies' error can be tenfold too, and isn't in the spread."}, "check_against_measurements": "On 25 measured binding enthalpies of neutral ligands (mostly CO on transition metals, and amines and ethers on group 13), ωB97M-V is off by a mean of 13 kJ/mol (12%), and misses the marks that were set beforehand. On 30 measured transition metals' bond enthalpies (nearly all to F, Cl or methyl, and none of them to Zr or Hf), ωB97M-V is off by a mean of 18 kJ/mol (4.8%), and passes the marks that were set beforehand. Those had too few cases like this molecule's fastest channel to check it. Against 5 measured rates of silanes' and aluminium alkyls' eliminations at high pressure, the rates were off by a mean factor of 18.1 in ωB97M-V, 19.8 in PBE0-D3(BJ) and 86.0 in r²SCAN-D4. As free-energy barriers, in ωB97M-V, 8 differences between them of over 0.2 eV (0.68 on average) were 29% off, and 100% had the right sign. So ωB97M-V missed our pass mark (tenfold, with differences under 50% off and 85% right in sign). No transition metal's rate was checked, nor the slowing at low pressure.", "searched": {"starts_of_the_molecule": 42, "channels_ranked_by_the_learned_potential": 8, "saddles_sought": 0, "saddles_that_it_found": 0}, "doubts": ["Some of these results are doubtful; see the notes after them."], "channels": [{"reaction": "Rh(C2H4)2(acac) → Rh(C2H4)(acac) + C2H4", "how": "a ligand leaves the metal", "products_less_the_molecule": {"enthalpy_at_298_K_kJ_per_mol": {"ωB97M-V": 163.0, "PBE0-D3(BJ)": 175.7, "r²SCAN-D4": 190.0, "ωB97M(2)": 188.2, "CCSD(T)": 184.6, "ωB97M-V in PySCF": 162.9}, "agreement": "They agree on its sign, and span 27 kJ/mol, or 17% of ωB97M-V's.", "the_same_in_plane_waves": {"rev-vdW-DF2": 179.5, "r²SCAN+rVV10": 194.2, "optB88-vdW": 176.0, "RPBE": 130.8}, "spin–orbit_shift_within_those_kJ_per_mol (self-consistent two-component PBE0's)": -0.8, "PBE0-D3(BJ)_entropy_at_298_K_and_1_bar_J_per_mol_K": 180}, "ceiling_on_the_forward_rate_at_300_°C": {"log10_per_s_in_100_Pa_of_N2": {"ωB97M-V": 4.4, "PBE0-D3(BJ)": 3.3, "r²SCAN-D4": 2.0, "ωB97M(2)": 2.2, "CCSD(T)": 2.5}, "in_ωB97M-V": {"at_high_pressure": {"log10_per_s": 4.5, "Arrhenius_energy_kJ_per_mol": 160, "log10_of_the_prefactor_per_s": 19.0}, "log10_of_the_share_of_10_Pa_of_this_reactant_that_this_step_alone_would_split_at_equilibrium": -0.7}}}, {"reaction": "Rh(C2H4)2(acac) → Rh(C2H4)2 + acac", "how": "a ligand leaves the metal", "products_less_the_molecule": {"enthalpy_at_298_K_kJ_per_mol": {"ωB97M-V": 351.1, "PBE0-D3(BJ)": 351.1, "r²SCAN-D4": 374.9, "ωB97M(2)": 390.9, "CCSD(T)": 381.3, "ωB97M-V in PySCF": 351.5}, "agreement": "They agree on its sign, and span 40 kJ/mol, or 11% of ωB97M-V's.", "the_same_in_plane_waves": {"rev-vdW-DF2": 376.9, "r²SCAN+rVV10": 378.9, "optB88-vdW": 374.1, "RPBE": 291.2}, "spin–orbit_shift_within_those_kJ_per_mol (self-consistent two-component PBE0's)": -2.1, "PBE0-D3(BJ)_entropy_at_298_K_and_1_bar_J_per_mol_K": 225}, "ceiling_on_the_forward_rate_at_300_°C": {"log10_per_s_in_100_Pa_of_N2": {"ωB97M-V": -10.5, "PBE0-D3(BJ)": -10.5, "r²SCAN-D4": -12.7, "ωB97M(2)": -14.1, "CCSD(T)": -13.3}, "in_ωB97M-V": {"at_high_pressure": {"log10_per_s": -10.5, "Arrhenius_energy_kJ_per_mol": 350, "log10_of_the_prefactor_per_s": 21.4}, "log10_of_the_share_of_10_Pa_of_this_reactant_that_this_step_alone_would_split_at_equilibrium": -8.1}}}], "these_channels_together": {"conditions": "10 Pa of the vapour in 100 Pa of N2. In ωB97M-V at 300 °C the fastest is Rh(C2H4)2(acac) → Rh(C2H4)(acac) + C2H4, which has only a ceiling. It's for single molecules, with no oligomer counted.", "fastest_of_them_at_300_°C": "the same in every method", "log10_of_the_ceiling_on_the_forward_rate_per_s": {"100 °C": {"ωB97M-V": -3.4, "PBE0-D3(BJ)": -5.2, "r²SCAN-D4": -7.2, "ωB97M(2)": -7.0, "CCSD(T)": -6.5}, "200 °C": {"ωB97M-V": 1.4, "PBE0-D3(BJ)": 0.0, "r²SCAN-D4": -1.6, "ωB97M(2)": -1.4, "CCSD(T)": -1.0}, "300 °C": {"ωB97M-V": 4.4, "PBE0-D3(BJ)": 3.3, "r²SCAN-D4": 2.0, "ωB97M(2)": 2.2, "CCSD(T)": 2.5}, "400 °C": {"ωB97M-V": 6.1, "PBE0-D3(BJ)": 5.5, "r²SCAN-D4": 4.5, "ωB97M(2)": 4.6, "CCSD(T)": 4.9}}, "spread_across_methods_in_powers_of_ten": {"100 °C": 3.8, "200 °C": 3.0, "300 °C": 2.4, "400 °C": 1.6}, "°C_at_which_the_ceiling_on_the_forward_rate_reaches_0.01_per_s": {"ωB97M-V": 125, "PBE0-D3(BJ)": 155, "r²SCAN-D4": 190, "ωB97M(2)": 185, "CCSD(T)": 180}, "°C_at_which_Rh(C2H4)2(acac) → Rh(C2H4)(acac) + C2H4_alone_would_split_1%_of_10_Pa_of_its_reactant_at_equilibrium": {"ωB97M-V": 215, "PBE0-D3(BJ)": 250, "r²SCAN-D4": 295, "ωB97M(2)": 290, "CCSD(T)": 280}}, "species": [{"species": "Rh(C2H4)2(acac)", "spin_in_ωB97M-V": "singlet", "spins_relaxed_in_DFT": ["singlet"], "in_PBE0-D3(BJ)": {"ligands": [{"ligand": "C2H4", "count": 2, "distances_Å": {"Rh–C": [2.101, 2.101]}, "summed_bond_order": 1.1, "intrinsic_charge_e": -0.1}, {"ligand": "acac", "count": 1, "distances_Å": {"Rh–O": [2.037, 2.037]}, "summed_bond_order": 0.68, "intrinsic_charge_e": -0.51}], "centre's_charge_e": {"intrinsic": 0.7, "Bader": 0.72}, "dipole_moment_D": 1.6, "highest_filled_level_eV": -5.96, "orbital_gap_eV": 4.79, "zero_point_energy_kJ_per_mol": 585.3, "entropy_at_298_K_J_per_mol_K": 488, "atoms_Å": "Rh 0.000 0.000 0.000; C 0.590 -1.692 -1.098; H 1.674 -1.692 -1.091; H 0.133 -1.731 -2.080; C -0.115 -2.098 0.030; H -1.133 -2.461 -0.054; H 0.417 -2.416 0.920; C -2.061 0.102 -0.395; H -2.463 0.839 0.290; H -2.541 -0.869 -0.364; C -1.355 0.509 -1.523; H -1.206 1.565 -1.719; H -1.274 -0.138 -2.388; C 3.600 0.285 2.351; H 4.302 -0.043 1.582; H 4.049 1.090 2.930; H 3.414 -0.571 3.002; C 2.314 0.694 1.696; O 1.752 -0.214 1.017; C 1.849 2.000 1.877; H 2.453 2.653 2.489; C 0.678 2.541 1.341; C 0.333 3.969 1.644; H -0.636 4.002 2.147; H 0.227 4.518 0.707; H 1.080 4.455 2.268; O -0.157 1.939 0.602"}}, {"species": "Rh(C2H4)(acac)", "spin_in_ωB97M-V": "singlet", "spins_relaxed_in_DFT": ["singlet", "triplet"], "in_PBE0-D3(BJ)": {"ligands": [{"ligand": "C2H4", "count": 1, "distances_Å": {"Rh–C": [2.084, 2.084]}, "summed_bond_order": 1.14, "intrinsic_charge_e": -0.17}, {"ligand": "acac", "count": 1, "distances_Å": {"Rh–O": [1.946, 2.006]}, "summed_bond_order": 0.96, "intrinsic_charge_e": -0.43}], "centre's_charge_e": {"intrinsic": 0.6, "Bader": 0.68}, "atoms_Å": "Rh 0.000 0.000 0.000; C -1.386 1.411 -0.657; H -1.968 1.000 -1.474; H -0.884 2.350 -0.880; C -1.667 1.059 0.665; H -1.387 1.721 1.480; H -2.474 0.370 0.893; C -1.786 -3.567 -1.329; H -1.401 -4.567 -1.515; H -2.229 -3.174 -2.246; H -2.580 -3.618 -0.582; C -0.717 -2.630 -0.852; O -1.135 -1.451 -0.626; C 0.588 -3.100 -0.700; H 0.762 -4.139 -0.940; C 1.687 -2.354 -0.267; C 3.027 -3.015 -0.154; H 3.373 -2.949 0.879; H 3.003 -4.059 -0.460; H 3.748 -2.473 -0.769; O 1.658 -1.128 0.053"}}, {"species": "C2H4", "spin_in_ωB97M-V": "singlet", "in_PBE0-D3(BJ)": {"bond_lengths_Å": {"C–H": [1.08], "C–C": [1.32]}, "atoms_Å": "C 0.000 0.000 0.000; H 0.339 -0.491 0.905; H 0.673 0.726 -0.442; C -1.177 -0.274 -0.539; H -1.516 0.216 -1.444; H -1.849 -1.000 -0.097"}}, {"species": "Rh(C2H4)2", "spin_in_ωB97M-V": "doublet", "spins_relaxed_in_DFT": ["doublet"], "in_PBE0-D3(BJ)": {"ligands": [{"ligand": "C2H4", "count": 2, "distances_Å": {"Rh–C": [2.121, 2.122]}, "summed_bond_order": 1.06, "intrinsic_charge_e": -0.19}], "centre's_charge_e": {"intrinsic": 0.38, "Bader": 0.32}, "atoms_Å": "Rh 0.000 0.000 0.000; C -0.904 -0.579 -1.830; H -1.325 0.307 -2.296; H -0.170 -1.118 -2.421; C -1.562 -1.204 -0.779; H -1.351 -2.240 -0.533; H -2.507 -0.817 -0.410; C 0.794 1.423 1.357; H 0.990 2.343 0.815; H 0.111 1.510 2.198; C 1.666 0.348 1.264; H 2.557 0.410 0.646; H 1.678 -0.423 2.030"}}, {"species": "acac", "spin_in_ωB97M-V": "doublet", "in_PBE0-D3(BJ)": {"bond_lengths_Å": {"C–H": [1.08, 1.09], "C–C": [1.46, 1.5], "C–O": [1.22]}, "atoms_Å": "C 0.000 0.000 0.000; H -0.935 0.480 0.280; H 0.037 -1.022 0.381; H 0.848 0.515 0.453; C 0.118 0.008 -1.492; O -0.749 0.499 -2.202; C 1.276 -0.571 -2.166; H 1.235 -0.497 -3.248; C 2.431 -1.211 -1.556; C 3.485 -1.723 -2.500; H 3.055 -2.457 -3.186; H 4.295 -2.178 -1.937; H 3.875 -0.906 -3.112; O 2.542 -1.328 -0.346"}}], "relaxed_again_in_plane_waves": {"method": "From the same search, relaxed in rev-vdW-DF2 with the spin held, and with vibrations by finite differences. Its entropy is harmonic, at 1 bar, with softer modes raised to 50 cm⁻¹.", "species": [{"species": "Rh(C2H4)2(acac)", "in_rev-vdW-DF2": {"spin": "singlet", "entropy_at_298_K_J_per_mol_K": 512, "wavenumbers_cm⁻¹_(imaginary_as_negative)": "45 67 69 74 81 135 151 165 193 213 222 253 273 278 413 417 428 438 481 503 535 602 656 666 680 718 775 799 805 913 925 925 932 935 951 970 976 1004 1009 1015 1018 1184 1189 1191 1219 1230 1254 1346 1347 1392 1413 1421 1422 1427 1428 1445 1492 1502 1517 1543 2954 2955 3011 3012 3019 3020 3021 3022 3050 3051 3086 3088 3108 3108 3112"}}]}, "notes_on_the_results": {"doubts": ["ωB97M-V's energy of Rh(C2H4)2(acac) → Rh(C2H4)2 + acac is 30 kJ/mol below CCSD(T)'s 400 (both electronic), so the main value is unsure."]}, "run_times": ["search over shapes, conformers and spins, with the learned potential OrbMol-v2 (27 atoms): 131 s on 16 vCPUs (Intel Xeon).", "rev-vdW-DF2 relaxations and vibrations in plane waves, in our DFT code (27 atoms): 1,333 s on 16 vCPUs (AMD EPYC).", "single points in four functionals in plane waves, in our DFT code, 3 runs (21 to 27 atoms): 105 to 154 s each on 16 vCPUs (AMD EPYC).", "PBE0-D3(BJ) relaxations and vibrations, in our DFT code (27 atoms): 247 s on 16 vCPUs (AMD EPYC).", "single points in four functionals, with PBE0's charges and bond orders, in our DFT code (27 atoms): 337 s on 16 vCPUs (AMD EPYC).", "survey of the ways to fall apart, with the learned potential OrbMol-v2 (27 atoms): 57 s on 16 vCPUs (AMD EPYC).", "PBE0 single points without and with spin–orbit coupling, in our DFT code, 2 runs (21 to 27 atoms): 47 to 62 s each on 8 vCPUs (AMD EPYC).", "CCSD(T) in a triple-zeta basis, and MP2 in a quadruple-zeta one, in our DFT code, 2 runs (21 to 27 atoms): 32 to 65 s each on one H200.", "search over shapes, conformers and spins, with the learned potential OrbMol-v2, 4 runs (6 to 21 atoms): 13 to 175 s each on 4 vCPUs (AMD EPYC, Intel Xeon).", "PBE0-D3(BJ) relaxations and vibrations, in our DFT code (21 atoms): 1,040 s on 8 vCPUs (AMD EPYC).", "single points in four functionals, with PBE0's charges and bond orders, in our DFT code (21 atoms): 745 s on 8 vCPUs (AMD EPYC).", "single points in four functionals in plane waves, in our DFT code, in which at least one calculation stopped for want of memory (21 atoms): 119 s on 8 vCPUs (AMD EPYC).", "PBE0-D3(BJ) relaxations and vibrations, in our DFT code, 3 runs (6 to 14 atoms): 13 to 381 s each on 4 vCPUs (AMD EPYC).", "single points in four functionals, with PBE0's charges and bond orders, in our DFT code, 3 runs (6 to 14 atoms): 11 to 299 s each on 4 vCPUs (AMD EPYC).", "PBE0 single points without and with spin–orbit coupling, in our DFT code, 3 runs (6 to 14 atoms): 3 to 105 s each on 4 vCPUs (AMD EPYC).", "CCSD(T) in a triple-zeta basis, and MP2 in a quadruple-zeta one, in our DFT code (6 atoms): 8 s on 4 vCPUs (AMD EPYC).", "single points in four functionals in plane waves, in our DFT code, 3 runs (6 to 14 atoms): 67 to 172 s each on 8 vCPUs (AMD EPYC).", "CCSD(T) in a triple-zeta basis, and MP2 in a quadruple-zeta one, in our DFT code, 2 runs (13 to 14 atoms): 371 to 683 s each on 16 vCPUs (AMD EPYC)."]}